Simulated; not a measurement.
{"formula": "BaO3", "space_group": "Aea2", "property": "vacancy", "of": {"defect": "Ba vacancy", "charge": 0}, "method": {"name": "r²SCAN supercell, relaxed in a fixed cell", "program": "dft", "known_error": "In 25 pure metals the vacancy's energy was 0.3 eV from the measured one on average and up to 1.1 eV off, and five vacancies other than O's in compounds with a gap were 0.2 to 1.1 eV too low; no alloy or metallic compound was checked, and of magnetic compounds only two oxides, whose O vacancies were 0.3 and 0.9 eV too high."}, "notes": ["Only the neutral defect was calculated, though in a crystal with a gap a charged one may cost less.", "The remaining notes are on the crystal's structure and ground state.", "The gap in r²SCAN is typically 20 to 30% too narrow, by our tests."], "structure": {"cell": {"a": 5.863, "b": 7.225, "c": 6.33}, "sites": [["Ba", "4a", 0, 0, 0], ["O", "4a", 0, 0, 0.4721], ["O", "8b", 0.093, 0.1436, 0.6061]], "relaxed_in": "r²SCAN", "starting_structure": "a calculated one from the Open Quantum Materials Database"}, "values": {"formation_energy_with_its_atom_put_in_its_element_eV": null, "element_as": null, "change_of_net_moment_muB": null}, "ground_state": {"method": "r²SCAN", "program": "dft", "energy_above_hull_meV_per_atom": 103, "magnetic_order": "none"}, "notes_on_the_results": {"notes": ["Its energy isn't settled. With the atom put back, the supercell doesn't return to the crystal's state, but stays 0.30 eV above it. In a supercell of 64 atoms that repeats every 11.3 Å, the calculation gave 6.59 eV for the vacancy, against bcc Ba (space group Im-3m). Relaxed again without the vacancy, the supercell stays 0.30 eV above the undistorted crystal, so the vacancy is set against the undistorted one, with only 0.05 eV taken off for that. The cell's net moment changed by 1.98 μB. A lone vacancy's energy in this crystal may be very different, so nothing here counts as a value. A learned potential (PET-OMat) gave DFT its first guess. Four further starting structures for DFT had a new bond between two of the vacancy's anions. Those gave no clearly lower form."]}, "run_times": {"this_property": ["The learned potential PET-OMat, relaxations of a supercell with a vacancy (63 atoms, 1 defect position): 1.8 min on 16 vCPUs (AMD EPYC).", "r²SCAN relaxation in a fixed cell, 15 runs (8 k-points): from 22 s (64 atoms, 9 steps) to 5.6 min (63 atoms, spin-polarised, 20 steps) on 16 vCPUs, summing to 36 min.", "r²SCAN single point, 32 runs: from 26 s to 2.1 min (both of those: 63 atoms, 8 k-points, spin-polarised) on 16 vCPUs, summing to 29 min.", "r²SCAN single point, 2 runs (8 atoms): 7 s (64 k-points) and 10 s (128 k-points) on 4 vCPUs (Intel Xeon).", "Together these used 18 vCPU-hours.", "Its runs, timed or not, include those on the perfect crystal, but not any shared ones behind its element's energy."]}}